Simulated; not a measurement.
{"material": "amorphous SiO₂/largely crystalline HfO₂ with an oxide layer of 75% Ta and 25% Ca", "family": "dipole layers between amorphous silica and largely crystalline hafnia", "design": {"dopant": "Ca", "codopant": "Ta", "share": 75}, "added_cations_1e14_per_cm2": {"Ca": 1.81, "Ta": 5.44}, "method": "Learned potentials made this structure. NEP89 quenched the two films, and PET-MAD relaxed them, and then, with every mass set to 25 u, melted the middle of the stack at 5000 K, held it at 3200 K for 4.5 ps, cooled it to 1400 K in 9 ps and then to 100 K, and relaxed it. r²SCAN at 500 eV (PAW, Γ point, dipole correction) then relaxed it for up to 12 steps, towards 0.12 eV/Å. Atoms tagged 0 stayed where the potentials put them, and those tagged 2 moved as one body. The undoped stacks' and crystalline oxides' values were calculated beforehand in the DFT code, with the same PAW files. A threshold shift is the vacuum step of a blank, which is the same stack with a layer of HfO₂, less this stack's.", "check_against_measurements": "This method missed its check: for six elements, differences between mean shifts were 0.32 V off, where 0.25 was allowed and predicting no change gives 0.44. That supports a large change's direction, and not its size. The other quantities are unchecked. No measured shift was compared for Ca.", "limits": "There is no silicon channel, gate metal or fixed charge, and the layer was put at the interface by hand. The potentials have no explicit long-range electrostatics. PET-MAD's energies favour large dipoles more than r²SCAN's do, so it probably exaggerates differences between layers. The slab's free faces can set its gap. The melt's height is fixed by an assumed volume for each oxide, which the added thickness mostly repeats.", "note": "This is one small glass. Its step scatters from glass to glass by 0.6 to 1.2 V, depending on the layer, so only the mean of many is a prediction. A state's shares are as the DFT code divides it among the atoms, and another division would give other shares.", "zero_of_the_shifts": "The blank only adds HfO₂ to HfO₂, which should shift nothing, yet its vacuum step lies 0.26 ± 0.05 V from that of the stack with no layer, for an unknown cause. So the zero of these shifts is unsure by about that much, and those from the blank were mostly more negative than the measured ones.", "threshold_shift_of_all_cells_V": {"mean": -0.268, "standard_error": 0.07, "cells": 128, "mean_from_the_stack_with_no_layer": -0.003}, "r2SCAN": {"vacuum_step_hafnia_less_silica_eV": -2.226, "slab_gap_eV": 2.665, "highest_filled_state_shares": {"O": 0.94, "Si": 0.04, "Hf": 0.0, "Ta": 0.0, "Ca": 0.02}, "lowest_empty_state_shares": {"O": 0.34, "Si": 0.0, "Hf": 0.1, "Ta": 0.56, "Ca": 0.0}, "threshold_shift_V": 1.21, "largest_force_left_eV_per_angstrom": 0.119, "dopants": {"Ca": {"effective_coordination_number": 5.09, "oxygen_bond_angstrom": 2.347, "share_of_its_oxygens_on_Si": 0.64, "share_of_its_oxygens_on_Hf": 0.27}, "Ta": {"effective_coordination_number": 4.99, "oxygen_bond_angstrom": 1.943, "share_of_its_oxygens_on_Si": 0.24, "share_of_its_oxygens_on_Hf": 0.62}}, "Si_O_Si_bridges": 42, "oxygens_on_one_Si": 12, "O_O_bonds": 0}, "structure_from_the_learned_potentials": {"cell_angstrom": [10.5, 10.5, 29.0], "elements": "O Si O O O Si Si Si Si O O Si O O O O Si O O O O O O Si O Si O O O O O Si O O O O Si O O Si O O Si O Si Si O O O Si Si Si Si O Si Si O Si O O O Si Si O O O O O O O O O O Hf O O O Hf Hf Hf O O O Hf O O O O Hf Hf Hf Hf O Hf Hf O O O O O Hf Hf O O O Hf Hf Hf O O O O O O O Hf O O O O O O O Hf O O Hf Hf Hf O O Hf O O O O Hf O O O O O O Hf O O O O O O O Ta Ta Ta O Ca O O Ca Ta Ta O O O O Ta O O O", "tags": "1001110111111100000110001101011101111010101110000101000111010000011100012222111221212111111121221122212122212222111211122112121221112211221122121111111111111111111111111", "positions_angstrom": [[5.172, 0.353, 11.59], [4.524, 10.298, 5.698], [1.972, 4.996, 6.244], [3.456, 0.22, 9.614], [5.1, 6.211, 9.529], [3.02, 6.572, 12.518], [3.104, 3.962, 6.814], [0.144, 6.94, 11.93], [6.414, 0.576, 12.6], [2.439, 10.039, 11.874], [9.205, 4.633, 11.217], [0.957, 9.63, 11.364], [3.243, 1.948, 11.765], [9.284, 2.374, 10.074], [4.598, 0.019, 7.336], [3.506, 0.895, 5.035], [0.924, 6.164, 6.709], [7.426, 4.479, 6.091], [9.435, 8.549, 8.408], [0.626, 8.145, 17.209], [7.842, 0.939, 11.935], [1.912, 10.171, 6.64], [0.801, 6.593, 8.278], [9.848, 1.529, 6.042], [5.281, 6.935, 13.949], [8.878, 4.898, 12.766], [3.828, 8.836, 5.474], [6.095, 1.913, 13.591], [4.62, 3.964, 6.147], [4.224, 3.932, 10.501], [6.409, 7.371, 11.559], [0.077, 7.731, 9.197], [3.237, 8.404, 7.992], [7.277, 5.324, 12.983], [7.783, 7.623, 13.974], [6.442, 9.784, 13.515], [3.597, 0.496, 11.205], [7.57, 10.186, 7.291], [9.227, 3.737, 13.843], [2.565, 8.672, 6.518], [0.4, 8.5, 12.463], [9.697, 3.078, 6.449], [5.91, 1.598, 15.214], [8.909, 9.105, 16.096], [6.67, 6.877, 13.093], [2.15, 1.126, 5.918], [9.974, 0.565, 7.355], [9.91, 5.659, 6.325], [6.497, 2.114, 6.678], [4.716, 4.673, 9.155], [7.138, 0.727, 6.108], [9.024, 0.982, 10.811], [8.919, 4.444, 6.797], [8.658, 4.427, 8.415], [4.135, 9.626, 8.621], [8.466, 3.801, 9.971], [5.207, 8.816, 9.572], [5.152, 7.479, 10.505], [6.092, 4.233, 8.293], [1.036, 8.883, 9.913], [2.488, 2.455, 6.814], [8.942, 10.105, 8.173], [6.124, 3.7, 6.75], [1.508, 7.546, 6.035], [8.492, 1.073, 5.263], [7.009, 3.585, 10.551], [8.527, 10.484, 9.665], [9.91, 7.032, 10.502], [3.309, 4.565, 8.279], [6.03, 0.002, 5.162], [0.724, 1.404, 5.185], [3.837, 7.492, 11.464], [3.77, 2.777, 22.147], [5.52, 3.894, 22.429], [0.273, 5.304, 21.947], [5.513, 5.264, 23.898], [2.165, 10.219, 18.252], [7.489, 0.429, 19.804], [7.098, 5.558, 19.812], [7.273, 1.31, 23.538], [7.271, 0.054, 21.956], [7.184, 0.621, 15.6], [2.019, 0.014, 23.91], [9.189, 3.164, 18.57], [7.267, 8.028, 22.139], [2.115, 4.213, 20.312], [1.836, 9.217, 20.326], [2.205, 1.388, 20.382], [7.118, 9.003, 15.204], [3.832, 0.462, 19.776], [1.97, 3.211, 17.576], [5.668, 2.862, 18.269], [3.758, 5.304, 21.947], [8.979, 0.796, 16.54], [9.024, 3.892, 22.431], [9.017, 5.267, 23.898], [3.598, 7.903, 17.962], [4.694, 10.186, 17.925], [9.025, 0.015, 23.908], [5.52, 0.015, 23.911], [5.518, 9.145, 22.438], [0.476, 5.541, 19.892], [3.767, 0.053, 21.954], [5.225, 6.595, 19.641], [0.272, 2.777, 22.149], [3.764, 6.556, 23.532], [2.021, 3.895, 22.435], [0.492, 0.59, 19.862], [0.272, 0.055, 21.95], [0.266, 8.029, 22.142], [5.524, 2.457, 23.958], [2.013, 7.708, 23.962], [5.44, 9.379, 20.27], [3.694, 1.918, 18.089], [1.231, 3.932, 15.834], [3.772, 1.308, 23.538], [2.664, 7.401, 13.866], [7.573, 7.163, 18.714], [5.45, 4.157, 20.258], [2.023, 2.457, 23.965], [5.518, 7.705, 23.96], [9.821, 6.202, 13.1], [8.974, 9.448, 20.257], [7.265, 6.558, 23.527], [9.397, 2.763, 16.509], [7.263, 5.303, 21.943], [5.621, 8.377, 18.5], [9.018, 9.145, 22.434], [0.272, 1.306, 23.538], [5.64, 1.502, 19.827], [5.772, 2.806, 16.242], [9.155, 8.528, 18.32], [7.274, 2.778, 22.144], [9.014, 7.707, 23.959], [9.925, 10.436, 18.102], [7.599, 1.752, 18.123], [2.016, 9.145, 22.435], [3.766, 8.028, 22.148], [4.602, 0.667, 15.306], [7.232, 4.257, 18.346], [2.017, 5.265, 23.909], [9.022, 2.458, 23.965], [0.566, 2.194, 18.561], [0.266, 6.559, 23.532], [2.835, 9.163, 15.73], [0.301, 4.583, 18.206], [10.428, 0.381, 11.416], [2.03, 1.611, 16.212], [3.513, 5.989, 16.085], [3.568, 5.057, 12.704], [10.234, 0.942, 14.919], [0.205, 2.845, 14.731], [3.297, 0.287, 16.66], [3.987, 7.476, 15.364], [9.037, 4.586, 20.198], [0.628, 8.755, 14.978], [3.798, 4.357, 18.227], [2.332, 6.589, 19.691], [5.678, 3.787, 12.182], [1.887, 8.249, 18.61], [2.44, 3.66, 11.659], [9.127, 1.693, 20.117], [1.351, 3.749, 10.33], [1.585, 6.214, 11.784], [10.439, 7.368, 19.406], [3.766, 5.269, 19.848], [5.688, 8.139, 16.315], [1.278, 3.103, 13.203], [7.31, 9.622, 18.223]]}, "structure_after_r2SCAN": {"cell_angstrom": [10.5, 10.5, 29.0], "elements": "O Si O O O Si Si Si Si O O Si O O O O Si O O O O O O Si O Si O O O O O Si O O O O Si O O Si O O Si O Si Si O O O Si Si Si Si O Si Si O Si O O O Si Si O O O O O O O O O O Hf O O O Hf Hf Hf O O O Hf O O O O Hf Hf Hf Hf O Hf Hf O O O O O Hf Hf O O O Hf Hf Hf O O O O O O O Hf O O O O O O O Hf O O Hf Hf Hf O O Hf O O O O Hf O O O O O O Hf O O O O O O O Ta Ta Ta O Ca O O Ca Ta Ta O O O O Ta O O O", "tags": "1001110111111100000110001101011101111010101110000101000111010000011100012222111221212111111121221122212122212222111211122112121221112211221122121111111111111111111111111", "positions_angstrom": [[5.163, 0.669, 11.471], [4.524, 10.298, 5.698], [1.972, 4.996, 6.244], [3.419, 0.222, 9.56], [5.096, 6.292, 9.436], [3.163, 6.763, 12.526], [3.104, 3.962, 6.814], [0.249, 7.074, 11.952], [6.435, 0.826, 12.45], [2.507, 10.12, 11.857], [9.265, 4.708, 11.201], [1.034, 9.718, 11.298], [3.017, 2.065, 11.481], [9.374, 2.444, 10.045], [4.598, 0.019, 7.336], [3.506, 0.895, 5.035], [0.924, 6.164, 6.709], [7.426, 4.479, 6.091], [9.435, 8.549, 8.408], [0.977, 8.581, 16.969], [7.934, 0.996, 11.884], [1.912, 10.171, 6.64], [0.801, 6.593, 8.278], [9.848, 1.529, 6.042], [5.547, 7.206, 13.915], [9.031, 4.998, 12.758], [3.828, 8.836, 5.474], [6.275, 2.244, 13.368], [4.62, 3.964, 6.147], [4.322, 4.042, 10.488], [6.522, 7.362, 11.417], [0.107, 7.76, 9.192], [3.237, 8.404, 7.992], [7.466, 5.524, 13.033], [8.028, 8.007, 13.614], [6.346, 10.081, 13.44], [3.574, 0.637, 11.109], [7.57, 10.186, 7.291], [9.407, 3.828, 13.807], [2.565, 8.672, 6.518], [0.473, 8.644, 12.445], [9.697, 3.078, 6.449], [6.233, 2.0, 14.998], [9.196, 9.458, 15.884], [6.875, 7.084, 12.986], [2.15, 1.126, 5.918], [9.974, 0.565, 7.355], [9.91, 5.659, 6.325], [6.497, 2.114, 6.678], [4.736, 4.742, 9.099], [7.138, 0.727, 6.108], [9.104, 1.048, 10.759], [8.919, 4.444, 6.797], [8.658, 4.427, 8.415], [4.135, 9.626, 8.621], [8.529, 3.851, 9.978], [5.288, 8.893, 9.52], [5.231, 7.546, 10.425], [6.092, 4.233, 8.293], [1.082, 8.931, 9.869], [2.488, 2.455, 6.814], [8.942, 10.105, 8.173], [6.124, 3.7, 6.75], [1.508, 7.546, 6.035], [8.492, 1.073, 5.263], [7.079, 3.631, 10.567], [8.563, 10.53, 9.655], [9.983, 7.106, 10.54], [3.309, 4.565, 8.279], [6.03, 0.002, 5.162], [0.724, 1.404, 5.185], [3.965, 7.644, 11.427], [4.256, 3.265, 21.899], [6.006, 4.382, 22.18], [0.759, 5.792, 21.699], [5.999, 5.753, 23.649], [2.399, 10.676, 17.994], [7.885, 0.849, 19.571], [7.561, 6.006, 19.558], [7.759, 1.799, 23.29], [7.757, 0.542, 21.708], [7.455, 0.954, 15.329], [2.505, 0.502, 23.662], [9.605, 3.58, 18.35], [7.754, 8.516, 21.891], [2.571, 4.695, 20.071], [2.458, 9.65, 20.071], [2.638, 1.839, 20.148], [7.404, 9.315, 14.925], [4.251, 0.913, 19.546], [2.364, 3.739, 17.295], [6.069, 3.315, 18.014], [4.244, 5.793, 21.699], [9.211, 1.119, 16.356], [9.51, 4.38, 22.183], [9.503, 5.755, 23.65], [3.932, 8.274, 17.512], [4.965, 10.55, 17.74], [9.512, 0.503, 23.66], [6.007, 0.503, 23.663], [6.004, 9.633, 22.19], [0.935, 6.009, 19.644], [4.253, 0.541, 21.706], [5.655, 7.07, 19.333], [0.759, 3.266, 21.901], [4.25, 7.044, 23.284], [2.507, 4.383, 22.187], [0.922, 1.072, 19.59], [0.758, 0.543, 21.702], [0.752, 8.517, 21.894], [6.01, 2.946, 23.71], [2.499, 8.196, 23.714], [5.973, 9.869, 20.03], [4.061, 2.343, 17.79], [1.512, 4.379, 15.611], [4.258, 1.796, 23.29], [2.897, 7.655, 13.858], [8.039, 7.601, 18.48], [5.925, 4.651, 20.037], [2.509, 2.945, 23.717], [6.004, 8.193, 23.712], [9.983, 6.276, 13.106], [9.399, 9.892, 20.019], [7.751, 7.046, 23.279], [9.774, 3.068, 16.365], [7.749, 5.792, 21.695], [6.026, 8.844, 18.232], [9.504, 9.634, 22.186], [0.758, 1.794, 23.29], [6.029, 1.979, 19.579], [6.242, 3.241, 15.997], [9.568, 8.945, 18.066], [7.76, 3.267, 21.896], [9.5, 8.196, 23.711], [10.268, 10.886, 17.882], [7.965, 2.172, 17.913], [2.502, 9.634, 22.187], [4.252, 8.516, 21.9], [4.855, 1.212, 15.173], [7.666, 4.69, 18.114], [2.503, 5.754, 23.661], [9.508, 2.946, 23.717], [1.021, 2.693, 18.356], [0.752, 7.048, 23.284], [3.156, 9.639, 15.482], [0.724, 5.06, 17.969], [10.518, 0.469, 11.345], [2.271, 2.084, 15.955], [3.813, 6.209, 15.939], [3.711, 5.248, 12.67], [10.548, 1.179, 14.802], [0.521, 3.1, 14.654], [3.538, 0.749, 16.429], [4.241, 7.768, 15.333], [9.496, 5.059, 19.957], [0.929, 9.318, 14.76], [4.298, 4.767, 18.014], [2.801, 7.032, 19.374], [5.793, 4.154, 12.16], [2.28, 8.694, 18.335], [2.543, 3.897, 11.507], [9.551, 2.147, 19.878], [1.406, 4.158, 10.247], [1.722, 6.43, 11.813], [10.938, 7.868, 19.195], [4.23, 5.721, 19.61], [6.08, 8.475, 16.14], [1.456, 3.375, 13.081], [7.704, 10.075, 17.963]]}, "run_times": ["melt and quench of 2 cells with the learned potential PET-MAD, 64 runs (169 atoms): 2,121 to 4,996 s each on 4 vCPUs (AMD EPYC, Intel Xeon).", "r²SCAN relaxation, 128 runs (169 atoms): 104 to 1,045 s each on 16 vCPUs (AMD EPYC, Intel Xeon).", "HSE06 single point, 4 runs (169 atoms): 406 to 755 s each on 16 vCPUs (AMD EPYC)."]}